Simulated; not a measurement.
{"formula": "YRuGa3", "space_group": "Pm-3m", "property": "orbital make-up of the electronic states", "method": {"name": "r²SCAN, with Löwdin's projections of the states", "program": "our DFT code", "known_error": "In our tests on 61 crystals, our DFT code and VASP agreed within 0.05 eV on a centre and 1 point on a share nine times in ten, but another choice of orbitals often changes a share by 10 to 60% of itself, and typically moves a centre by 0.1 eV, or by 0.3 for an early metal's d and 0.7 for a metal's p."}, "notes": ["Our DFT code projects the states on free atoms' orbitals, made orthogonal by Löwdin's method, and our own script averages over energy, so counts and shares are approximate.", "A shell's centre is the mean energy of the middle 80% of its filled states, over all its element's atoms, and its marks are the means around their 10% and 90% points. Its count includes its share of the bonds, so a formally empty shell has one too.", "Energies are from the Fermi level, and states are counted down to −12 eV, or −17 for Y 4d, Ga 4s and Ga 4p. A shell may have gaps between its marks, so its centre is a mean and needn't be a level. Weight in a distant band can pull a mark far out, and the centre too.", "Densities of states are of both spins, and are converged to about 5%, except beside narrow peaks and in dips. Those at the Fermi level are averaged over about 0.1 eV, so beside a steep edge they take in its tail.", "The rest of the states lies in shells that aren't named, such as most elements' outer s, or in no orbital, as between the atoms. Most metals' empty p shells aren't projected on, so their neighbours' counts and shares take in part of that weight.", "The d shell of Y is wide enough to take in part of the neighbours' states, so its weight in the filled states and at the Fermi level can be too high."], "values": {"filled_shells": {"Y 4d": {"electrons_per_atom": 2.3, "centre_eV": -2.65, "lower_mark_eV": -6.8, "upper_mark_eV": -0.5}, "Ru 4d": {"electrons_per_atom": 7.4, "centre_eV": -2.08, "lower_mark_eV": -4.4, "upper_mark_eV": -0.7}, "Ga 4s": {"electrons_per_atom": 1.0, "centre_eV": -6.63, "lower_mark_eV": -9.3, "upper_mark_eV": -2.8}, "Ga 4p": {"electrons_per_atom": 2.0, "centre_eV": -3.22, "lower_mark_eV": -7.6, "upper_mark_eV": -0.7}}, "states_at_the_fermi_level_per_eV_per_atom": 0.33, "mean_states_per_eV_per_atom_in_ranges_from_the_fermi_level": {"−1.5 to 0 eV": 0.67, "−0.3 to 0 eV": 0.53, "0 to 0.3 eV": 0.27, "0 to 1.5 eV": 0.35}, "shares_at_the_fermi_level_percent": {"Ru 4d": 38, "Ga 4p": 32, "Y 4d": 20, "Ga 4s": 7, "the rest": 3}, "states_at_the_fermi_level_per_eV_per_atom_of_its_element": {"Y 4d": 0.34, "Ru 4d": 0.64, "Ga 4s": 0.038, "Ga 4p": 0.18}}, "structure": {"cell": {"a": 6.387}, "sites": [["Y", "3c", 0, 0.5, 0.5], ["Ru", "3d", 0.5, 0, 0], ["Ga", "1b", 0.5, 0.5, 0.5], ["Ga", "8g", 0.2091, 0.2091, 0.2091]], "relaxed_in": "r²SCAN", "starting_structure": "a calculated one from the Materials Project"}, "ground_state": {"method": "r²SCAN", "program": "our DFT code", "energy_above_hull_meV_per_atom": 12, "magnetic_order": "none"}, "notes_on_the_results": {"notes": ["Within 1.5 eV of the Fermi level the density of states, per eV and atom and averaged over about 0.1 eV, is highest (1.10) at the lower end of that range. Within 1.5 eV of the Fermi level it is lowest (0.24) at +0.90 eV."]}, "run_times": {"this_property": ["Our DFT code, r²SCAN single point with density of states (15 atoms, 6×6×6 k-mesh, 11×11×11 k-mesh for the density of states): 15 s on 16 vCPUs (AMD EPYC)."]}}